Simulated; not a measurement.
{"step": "TaF5* + H* → TaF4* + HF*", "face": "Al₃Ta(110)", "about": "Part of a network of reactions for the thermal atomic layer deposition of Al3Ta on itself. The slab was cut from the crystal at rev-vdW-DF2's lattice (a = 3.846, c = 8.550 Å), and is 8.1 Å thick, with its lowest 57% of atoms held and Al outermost. In rev-vdW-DF2 it had the lowest surface energy of 23 endings of 9 low-index faces that aren't polar, each in its smallest cell, at chemical potentials midway between those of the film's equilibria with its two neighbouring solids. In rev-vdW-DF2's tests of this slab with Cl, CO and an adatom, a finer k-mesh than the energies' moved an energy of adsorption by up to 0.01 eV (0.7%), a wider cell (where the site was the same) by 0.01 eV (0.6%), and more held layers by 0.04 eV (2.3%), where the percentages are of those energies' mean size.", "method": "Plane-wave PAW DFT in our DFT code. rev-vdW-DF2 made the structures and vibrations, from starts that learned potentials proposed, and r²SCAN+rVV10, optB88-vdW and RPBE are single points on those structures. optB88-vdW is close kin to rev-vdW-DF2, so their agreement shows little, and RPBE has no dispersion, so it binds large fragments too weakly. A star marks what is adsorbed. Each fragment is alone in its cell on a clean face, where a film that grows is crowded and rough. Energies are electronic, with no zero-point energy unless they say so. The slab is Al66Ta18, with its lowest 48 atoms held, in a cell of 1.40 nm² by 22.5 Å, with a dipole correction. Its k-mesh is 2×2 shifted for structures and 3×3 for energies, which are extrapolated from a Gaussian smearing of 0.2 eV. Each energy had a search for lower electronic states. rev-vdW-DF2's also tested for a magnet, and the other methods have spin only where it found one. Wavenumbers are with the slab held still, so by the reduced mass the stretch of a bond to one of its atoms is too low, by up to about half where that atom is much the lighter. Reactants and products are each at their lowest found, and apart, from runs that aren't among those timed here. For a metal complex that any cycle doses, a whole silane, H2, O2, O3 and N2O, that is only among the forms in which it lands from the gas. Atoms count as bonded within 1.22 times the sum of their covalent radii plus 0.1 Å, and hollows of different stacking aren't told apart.", "search": "The learned potential PET-MAD began 18 scans and 40 guesses with the bonds half made, and refined the lowest, which it also tried at 24 other places. Another learned potential climbed from 32 copies of the lowest tops. DFT tried 1 of the lowest paths, and a lower one may exist. Moves between sites and conformers are taken to be faster than the step. One calculator jumped between all these structures, which is the likely cause of any warning on its trajectory's energy.", "known_errors": ["Against 15 barriers of small molecules on Ru, Rh, Ir and NiAl, derived from measurements (three are those of functionals that match molecular beams, one of them RPBE), the mean absolute error was 0.41 eV (46% of the mean size) in rev-vdW-DF2, 0.50 (55%) in r²SCAN+rVV10, 0.35 (39%) in optB88-vdW and 0.16 (18%) in RPBE. On average rev-vdW-DF2 put the 7 from the gas 0.56 eV (77%) too low, the 5 splittings on the surface 0.29 eV (31%) too low and the 3 recombinations 0.28 eV (22%) too high. In rev-vdW-DF2, 29 differences between them of over 0.2 eV (0.87 on average) were 58% off, and 86% had the right sign. So rev-vdW-DF2 missed our pass mark (0.2 eV and 25%, with differences under 50% off and 85% right in sign). RPBE met it. Trends between faces are barely tested. No measured case had a halogen, a precursor or a large ligand, or was on Mo or a silicide.", "In all 26 whole reactions that were checked against tabulated enthalpies (of metal halides, carbonyls and RuO₄), all four methods put the way from the gaseous precursor to the film too far uphill, by a mean 1.6 to 1.9 eV a molecule (47% to 57% of the mean size). Their spread doesn't show this error, and how it's shared among the steps is unknown.", "A random 162 steps were searched again on PET-MAD alone, about three times as hard and from another seed. In rev-vdW-DF2 its top was over 0.1 eV lower (about 14% of a typical barrier) in 24, and that much higher in 11. Only 10 of the lower ones were converged saddles that lead to the products, and those were at most 0.5 eV lower.", "As a test of the program alone, VASP made r²SCAN+rVV10 single points on the same structures for 1099 steps of smaller fragments without spin. Its barriers differed from our DFT code's by a mean 0.004 eV (0.6% of their mean size), and by at most 0.03."], "outcome": "The top is a saddle that was converged on DFT's forces, with a negative curvature along its mode. DFT relaxations from its two sides gave the structures before and after it. Those could stop at 0.05 eV/Å, so either may be a shelf and no true minimum.", "top_above_the_reactants_eV": {"rev-vdW-DF2": 1.6, "r²SCAN+rVV10": 1.64, "optB88-vdW": 1.71, "RPBE": 1.63, "range": "0.11 eV, 7% of their mean size (0.11 eV without RPBE)"}, "reaction_energy_eV": {"rev-vdW-DF2": 1.2, "r²SCAN+rVV10": 1.38, "optB88-vdW": 1.32, "RPBE": 0.87, "range": "0.51 eV, 43% of their mean size (0.18 eV without RPBE)", "signs": "agree"}, "rates": {"about": "By transition-state theory, at kT/h over the highest in free energy of the top and the two sides, with no tunnelling, diffusion or count of equivalent paths. Where two fragments meet, a constant is per site, and is to be multiplied by both coverages. The adsorbate's atoms vibrate harmonically on a rigid slab, with imaginary modes and those under 50 cm⁻¹ raised to that, which understates the entropy of what is loosely bound.", "°C": [200, 300, 400], "forward": {"rev-vdW-DF2_zero_point_change_to_the_top_eV": 0.02, "rev-vdW-DF2_prefactor_over_the_top_at_300_°C_per_s": "3.1e+12", "log10_rate_constant_per_s": {"rev-vdW-DF2": [-4.8, -1.7, 0.4], "r²SCAN+rVV10": [-5.1, -2.0, 0.1], "optB88-vdW": [-5.9, -2.7, -0.4], "RPBE": [-5.1, -2.0, 0.2], "range": [1.1, 1.0, 0.8], "range_without_RPBE": [1.1, 1.0, 0.8]}}, "backward": {"rev-vdW-DF2_zero_point_change_to_the_top_eV": -0.01, "rev-vdW-DF2_prefactor_over_the_top_at_300_°C_per_s": "1.6e+10", "log10_rate_constant_per_s": {"rev-vdW-DF2": [6.2, 6.8, 7.2], "r²SCAN+rVV10": [7.7, 8.0, 8.3], "optB88-vdW": [6.4, 7.0, 7.4], "RPBE": [2.4, 3.7, 4.6], "range": [5.3, 4.3, 3.7], "range_without_RPBE": [1.5, 1.2, 1.1]}}}, "in_rev-vdW-DF2": {"apart": {"TaF5*": "Ta to 4 Al and 1 Ta; F to 1 Al (×4)", "H*": "H to 2 Al", "TaF4*": "Ta to 4 Al and 1 Ta; F to 1 Al (×4)", "HF*": "no bond to the slab"}, "along_the_path": {"before": {"eV_against_the_top_on_the_structures_mesh": -1.42, "parting_Ta1–F2_Å": 1.89, "forming_F2–H7_Å": 2.41, "bonded": "Ta to 4 Al and 1 Ta; F to 1 Al (×4); H to 2 Al"}, "top": {"eV_against_the_top_on_the_structures_mesh": 0.0, "parting_Ta1–F2_Å": 2.29, "forming_F2–H7_Å": 1.04, "bonded": "Ta to 4 Al and 1 Ta; F to 1 Al (×4)"}, "after": {"eV_against_the_top_on_the_structures_mesh": -0.38, "parting_Ta1–F2_Å": 4.48, "forming_F2–H7_Å": 0.95, "bonded": "Ta to 4 Al and 1 Ta; F to 1 Al (×4)"}}, "at_the_top": {"bonds_to_the_slab_Å": {"Ta1–Ta(s)": [2.64], "Ta1–Al(s)": [2.94, 2.94, 3.03, 3.06], "F3–Al(s)": [1.95], "F4–Al(s)": [1.86], "F5–Al(s)": [1.93], "F6–Al(s)": [1.86]}, "own_bonds_Å": {"Ta1–F2": 2.29, "Ta1–F3": 2.06, "Ta1–F4": 2.1, "Ta1–F5": 2.07, "Ta1–F6": 2.11, "F2–H7": 1.04}, "bader_charge_e": -2.06, "bader_charges_e": {"Ta1": 1.49, "F2": -0.71, "F3": -0.82, "F4": -0.83, "F5": -0.82, "F6": -0.84, "H7": 0.47}, "work_function_eV": {"clean": 4.01, "with_it": 4.11}, "d_band_centre_of_the_bonded_atoms_when_clean_eV": 0.47, "largest_move_of_a_slab_atom_Å": 0.17, "wavenumbers_cm-1": "43 79 100 113 147 182 208 218 237 285 323 333 343 348 394 399 423 445 563 748 1882", "structure_Å": "Ta1 0.00 0.00 1.48; F2 2.22 0.09 2.07; F3 -1.59 1.26 1.83; F4 0.87 -1.88 1.83; F5 -1.52 -1.35 1.84; F6 0.73 1.95 1.82; H7 2.74 0.66 1.37; Ta(s) -0.18 -0.02 -1.15; Al(s) 1.21 -2.26 0.04; Al(s) -1.70 2.08 0.07; Al(s) -1.67 -2.14 0.08; Al(s) 1.22 2.25 0.05"}}, "doubts": ["Some of these results are doubtful; see the notes after them."], "notes_on_the_results": {"doubts": ["On a rigid slab the saddle has no imaginary mode, so its lowest one is left out of the rates."]}, "run_times": ["a search for a fragment's poses with the learned potential PET-MAD (90 atoms): 678 s on 16 vCPUs (AMD EPYC).", "a search for a step's saddles with the learned potential PET-MAD (91 atoms): 1,289 s on 16 vCPUs (AMD EPYC).", "rev-vdW-DF2 search for a saddle and its ends in our DFT code, with the learned potential PET-MAD choosing the steps (91 atoms): 514 s on 16 vCPUs (AMD EPYC).", "rev-vdW-DF2 relaxation of a slab in our DFT code (84 atoms): 35 s on 16 vCPUs (AMD EPYC).", "rev-vdW-DF2 single point on a slab in our DFT code, with a search for lower electronic states, 3 runs (84 to 91 atoms): 15 to 374 s each on 16 vCPUs (AMD EPYC, Intel Xeon).", "r²SCAN+rVV10 single point on a slab in our DFT code, with a search for lower electronic states, 2 runs (84 to 91 atoms): 89 to 166 s each on 16 vCPUs (AMD EPYC).", "optB88-vdW single point on a slab in our DFT code, with a search for lower electronic states, 2 runs (84 to 91 atoms): 40 to 43 s each on 16 vCPUs (AMD EPYC).", "RPBE single point on a slab in our DFT code, with a search for lower electronic states, 2 runs (84 to 91 atoms): 25 to 84 s each on 16 vCPUs (AMD EPYC, Intel Xeon).", "searches for saddles and their ends with a learned potential, and not DFT (91 atoms): 7 s on one shared H100.", "rev-vdW-DF2 force constants of an adsorbate by finite differences in our DFT code, 2 runs (91 atoms): 361 to 426 s each on 16 vCPUs (Intel Xeon)."]}